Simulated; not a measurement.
{"subject": "Diffusion of P in place of Si, with one Si vacancy, along the (111) twin boundary of NiSi (MnP type)", "series": ["Vacancies, alone or with a guest, diffusing along the (111) twin boundary of NiSi (MnP type), in which the moving element changes", "Diffusion of P in place of Si, with one Si vacancy, along grain boundaries of NiSi (MnP type), in which the boundary changes"], "method": "Plane-wave PAW r²SCAN, at a cutoff of 480 eV, with no spin–orbit coupling, zero-point energy, tunnelling or entropy. The periodic cell has 240 sites and one defect, 10.1 Å from its images. Its size is fixed, as are the atoms at its second boundary, 12.7 Å away. The perfect crystal's cell has 96 sites, and meshes that are about as dense. A learned potential proposed the defect's forms and the hops between them, some of several atoms at once, within about 4.5 Å of the boundary. An optimiser of ours then relaxed on r²SCAN's forces the forms that might be lowest, and the forms and saddles of the lowest routes, aiming at 0.03 eV/Å, on 4 k-points and with a Gaussian smearing of 0.25 eV. Those runs had no spin. It passed by those of the host's hops that the potential, corrected by the case's DFT results, put about 0.3 eV or more under their route's top. Hops in which atoms pass from site to site in a ring round the cell, or that take an antisite about half its width from the rest of the defect, were left out. Each relaxed hop was traced from end to end, in steps that move no atom by more than about 1 Å, so a short one may have no points but its ends and its top. No frequencies were calculated. Each energy is a single point on 21 k-points, with a search for lower electronic states, extrapolated from a smearing of 0.15 eV. There the program solves a few k-points and interpolates to the rest, and the search's trials take a coarser mesh. The other methods are such single points on r²SCAN's deciding structures, on 21 k-points, scaled to their own volume of NiSi: PBEsol (360 eV, lengths × 0.9978) and RPBE (360 eV, lengths × 1.0162). Lengths, charges and moments are r²SCAN's. A route is a chain of hops that carries P on without end, at least partly along the named direction, and its migration barrier is its highest point over that defect's lowest form. A guest and its vacancy or extra atom travel together, within about half the cell's width, so routes on which they part are left out. Of the host's atoms only Si was sent from site to site, so forms and routes with antisites weren't sought, though any that turned up count. They could raise or lower the barrier. Each migration barrier counts from the lowest state in its own cell, so where the boundary binds the mover it can have a higher one than the crystal and still carry more.", "known_errors": "In random cases without a gap, a second search, twice as hard and on another potential, changed the easiest direction's value by 0.03 eV on average (2% of the mean value), and by over 0.1 eV in 4 of 32, and the other direction's by 0.02 eV on average (1% of the mean value), and by over 0.1 eV in 3 of 32. In tests, mostly of metals' grain boundaries, a new search in a cell of about twice the area changed the easiest direction's value by 0.15 eV on average (8% of the mean value), and by over 0.1 eV in 7 of 12, and the other direction's by 0.13 eV on average (6% of the mean value), and by over 0.1 eV in 3 of 11. One ordered boundary or interface at 0 K isn't a real one, which is more disordered and has many routes. ", "lab_check": "Too few measurements could be compared to pass or fail our migration barriers in conducting compounds. The mean error of r²SCAN was 1.56 eV for 3 loosely measured activation energies of guests in films of TiN (205% of their size, with all of ours too high). Such measurements disagree widely, and a film may have open gaps between its grains.", "clean_boundary": {"method": "r²SCAN", "crystal": "MnP type", "disorientation_deg": 83.43, "energy_J_m2": 0.748, "excess_volume_A": 0.21, "work_of_separation_J_m2": 3.09, "roomiest_hole_radius_A": 2.15, "roomiest_hole_radius_in_the_bulk_A": 1.93, "repeat_in_coincidence_cells": 1, "found_by": "A search of 1,863 trials on interatomic potentials, ranked by the learned PET-MAD, varied the grains' slide, the boundary's number of atoms and its repeat, at the crystal's composition. r²SCAN relaxed the lowest candidates, and this is the lowest of those that ended soundly, or the simplest that ties with it.", "parted_faces": "That work of separation is to the faces that its cut leaves. "}, "doubts": ["At the boundary a lone Si vacancy's lowest route passes through antisites in r²SCAN. Those weren't sought systematically beside the guest, so the guest's barrier may be too high, and its values don't compare with that vacancy's."], "in_the_perfect_crystal": [{"defect": "P in place of Si, with one Si vacancy", "searched": {"PET-MAD": {"starts": 53, "forms": 31, "paths": 213}, "r²SCAN": {"forms": 10, "paths": 4, "further_tops_looked_at": 3}}, "forms": [{"form": "A", "P": {"neighbours_A": {"Ni": [2.22, 2.23, 2.25, 2.3, 2.39, 2.42], "Si": [2.6]}, "next_atom_beyond_those_A": 3.15, "Voronoi_volume_A3": 12.7, "from_the_nearest_Si_site_A": 0.1, "Bader_charge_e": -0.32}, "emptiest_Si_site_before_it_was_emptied": {"neighbours_A": {"Ni": [2.26, 2.31, 2.31, 2.36, 2.39, 2.39], "Si": [2.65, 2.65]}, "next_atom_beyond_those_A": 3.16, "Voronoi_volume_A3": 12.3}, "nearest_atom_to_that_site_now_A": 2.26, "P_to_that_A": 2.56, "over_the_lowest_form_eV": {"r²SCAN": 0.0}}, {"form": "B", "P": {"neighbours_A": {"Ni": [2.18, 2.27, 2.28, 2.3, 2.35, 2.4], "Si": [2.65, 2.69]}, "next_atom_beyond_those_A": 3.19, "Voronoi_volume_A3": 12.1, "from_the_nearest_Si_site_A": 0.1, "Bader_charge_e": -0.35}, "emptiest_Si_site_before_it_was_emptied": {"neighbours_A": {"Ni": [2.26, 2.31, 2.31, 2.36, 2.39, 2.39], "Si": [2.65, 2.65]}, "next_atom_beyond_those_A": 3.16, "Voronoi_volume_A3": 12.3}, "nearest_atom_to_that_site_now_A": 2.25, "P_to_that_A": 3.24, "over_the_lowest_form_eV": {"r²SCAN": 0.06}}, {"form": "C", "P": {"neighbours_A": {"Ni": [2.21, 2.23, 2.27, 2.3, 2.35, 2.36]}, "next_atom_beyond_those_A": 2.68, "Voronoi_volume_A3": 11.9, "from_the_nearest_Si_site_A": 0.07, "Bader_charge_e": -0.33}, "emptiest_Si_site_before_it_was_emptied": {"neighbours_A": {"Ni": [2.26, 2.31, 2.31, 2.36, 2.39, 2.39], "Si": [2.65, 2.65]}, "next_atom_beyond_those_A": 3.16, "Voronoi_volume_A3": 12.3}, "nearest_atom_to_that_site_now_A": 2.27, "P_to_that_A": 3.3, "over_the_lowest_form_eV": {"r²SCAN": 0.09}}, {"form": "D", "P": {"neighbours_A": {"Ni": [2.2, 2.21, 2.27, 2.31, 2.35, 2.38], "Si": [2.66, 2.68]}, "next_atom_beyond_those_A": 3.19, "Voronoi_volume_A3": 11.9, "from_the_nearest_Si_site_A": 0.06, "Bader_charge_e": -0.31}, "emptiest_Si_site_before_it_was_emptied": {"neighbours_A": {"Ni": [2.26, 2.31, 2.31, 2.36, 2.39, 2.39], "Si": [2.65, 2.65]}, "next_atom_beyond_those_A": 3.16, "Voronoi_volume_A3": 12.3}, "nearest_atom_to_that_site_now_A": 2.24, "P_to_that_A": 4.65, "over_the_lowest_form_eV": {"r²SCAN": 0.15}}], "main_hops": [{"hop": 1, "between_forms": ["A", "A"], "atoms_that_move_A": [["P", 2.47]], "P_at_the_top": {"neighbours_A": {"Ni": [2.1, 2.11]}, "next_atom_beyond_those_A": 2.39, "Voronoi_volume_A3": 14.0, "Bader_charge_e": -0.36}, "top_over_its_two_ends_eV": {"r²SCAN": [1.23, 1.23]}, "top_over_the_lowest_form_eV": {"r²SCAN": 1.23}}, {"hop": 2, "between_forms": ["A", "D"], "atoms_that_move_A": [["Si", 3.18]], "Si_at_the_top": {"neighbours_A": {"Ni": [2.17, 2.17, 2.2, 2.32], "Si": [2.3, 2.53]}, "next_atom_beyond_those_A": 2.94, "Voronoi_volume_A3": 13.2, "Bader_charge_e": 0.46}, "top_over_its_two_ends_eV": {"r²SCAN": [1.48, 1.33]}, "top_over_the_lowest_form_eV": {"r²SCAN": 1.48}}], "lowest_route_in_any_direction": {"hops_in_a_repeat": 14, "repeat_A": 3.35, "highest_hop": 2, "migration_barrier_eV": {"r²SCAN": 1.48, "PBEsol": 1.58, "RPBE": 1.38}}}], "at_the_boundary": [{"defect": "P in place of Si, with one Si vacancy", "searched": {"PET-MAD": {"starts": 242, "forms": 253, "paths": 551}, "r²SCAN": {"forms": 28, "paths": 13, "further_tops_looked_at": 8}}, "forms": [{"form": "A", "P": {"height_A": 1.1, "neighbours_A": {"Ni": [2.2, 2.26, 2.27, 2.29, 2.59], "Si": [2.2, 2.59]}, "next_atom_beyond_those_A": 3.19, "Voronoi_volume_A3": 12.4, "from_the_nearest_Si_site_A": 0.05}, "emptiest_Si_site_before_it_was_emptied": {"height_A": 1.13, "neighbours_A": {"Ni": [2.24, 2.28, 2.33, 2.34, 2.58], "Si": [2.27, 2.55]}, "next_atom_beyond_those_A": 3.12, "Voronoi_volume_A3": 12.8}, "nearest_atom_to_that_site_now_A": 1.21, "P_to_that_A": 6.12, "host_atoms_well_off_their_sites": 1, "over_the_lowest_form_eV": {"r²SCAN": 0.0}}, {"form": "B", "P": {"height_A": 1.1, "neighbours_A": {"Ni": [2.19, 2.27, 2.28, 2.28, 2.6], "Si": [2.2, 2.58]}, "next_atom_beyond_those_A": 3.21, "Voronoi_volume_A3": 12.4, "from_the_nearest_Si_site_A": 0.07}, "emptiest_Si_site_before_it_was_emptied": {"height_A": 1.13, "neighbours_A": {"Ni": [2.24, 2.28, 2.33, 2.34, 2.58], "Si": [2.27, 2.55]}, "next_atom_beyond_those_A": 3.12, "Voronoi_volume_A3": 12.8}, "nearest_atom_to_that_site_now_A": 1.19, "P_to_that_A": 6.08, "host_atoms_well_off_their_sites": 1, "over_the_lowest_form_eV": {"r²SCAN": 0.02}}, {"form": "C", "P": {"height_A": 1.63, "neighbours_A": {"Ni": [2.21, 2.24, 2.31, 2.35, 2.35, 2.39], "Si": [2.64]}, "next_atom_beyond_those_A": 3.14, "Voronoi_volume_A3": 12.7, "from_the_nearest_Si_site_A": 0.07}, "emptiest_Si_site_before_it_was_emptied": {"height_A": 1.13, "neighbours_A": {"Ni": [2.24, 2.28, 2.33, 2.34, 2.58], "Si": [2.27, 2.55]}, "next_atom_beyond_those_A": 3.12, "Voronoi_volume_A3": 12.8}, "nearest_atom_to_that_site_now_A": 1.72, "P_to_that_A": 2.48, "over_the_lowest_form_eV": {"r²SCAN": 0.08}}, {"form": "D", "P": {"height_A": 3.85, "neighbours_A": {"Ni": [2.18, 2.26, 2.27, 2.28, 2.31, 2.37], "Si": [2.67, 2.69]}, "next_atom_beyond_those_A": 3.23, "Voronoi_volume_A3": 11.9, "from_the_nearest_Si_site_A": 0.1}, "emptiest_Si_site_before_it_was_emptied": {"height_A": 3.5, "neighbours_A": {"Ni": [2.23, 2.25, 2.3, 2.34, 2.38, 2.42], "Si": [2.63, 2.68]}, "next_atom_beyond_those_A": 3.18, "Voronoi_volume_A3": 12.1}, "nearest_atom_to_that_site_now_A": 2.19, "P_to_that_A": 3.25, "over_the_lowest_form_eV": {"r²SCAN": 0.61}}, {"form": "E", "P": {"height_A": 3.57, "neighbours_A": {"Ni": [2.19, 2.2, 2.2, 2.29, 2.32, 2.39], "Si": [2.65, 2.76]}, "next_atom_beyond_those_A": 3.13, "Voronoi_volume_A3": 11.6, "from_the_nearest_Si_site_A": 0.08}, "emptiest_Si_site_before_it_was_emptied": {"height_A": 3.81, "neighbours_A": {"Ni": [2.27, 2.31, 2.33, 2.33, 2.36, 2.38], "Si": [2.66, 2.68]}, "next_atom_beyond_those_A": 3.17, "Voronoi_volume_A3": 12.3}, "nearest_atom_to_that_site_now_A": 2.26, "P_to_that_A": 3.3, "over_the_lowest_form_eV": {"r²SCAN": 0.63}}], "main_hops": [{"hop": 1, "between_forms": ["one that isn't listed", "one that isn't listed"], "atoms_that_move_A": [["Si", 3.23]], "Si_at_the_top": {"height_A": 4.59, "neighbours_A": {"Ni": [2.17, 2.17, 2.18, 2.34], "Si": [2.3, 2.54]}, "next_atom_beyond_those_A": 2.9, "Voronoi_volume_A3": 13.1}, "top_over_the_lowest_form_eV": {"r²SCAN": 1.89}}, {"hop": 2, "between_forms": ["one that isn't listed", "one that isn't listed"], "atoms_that_move_A": [["Si", 3.16], ["Si", 1.13]], "Si_at_the_top": {"height_A": 0.73, "neighbours_A": {"Ni": [2.19, 2.21, 2.42, 2.57], "Si": [2.31, 2.38]}, "next_atom_beyond_those_A": 2.85, "Voronoi_volume_A3": 13.6}, "top_over_the_lowest_form_eV": {"r²SCAN": 1.91}}, {"hop": 3, "between_forms": ["one that isn't listed", "one that isn't listed"], "atoms_that_move_A": [["Si", 3.04]], "Si_at_the_top": {"height_A": 4.21, "neighbours_A": {"Ni": [2.15, 2.18, 2.51], "Si": [2.37, 2.41]}, "next_atom_beyond_those_A": 2.84, "Voronoi_volume_A3": 14.4}, "top_over_the_lowest_form_eV": {"r²SCAN": 1.92}}, {"hop": 4, "between_forms": ["D", "E"], "atoms_that_move_A": [["P", 3.21]], "P_at_the_top": {"height_A": 3.2, "neighbours_A": {"Ni": [2.14, 2.18, 2.2, 2.24, 2.39, 2.67], "Si": [2.28, 2.46]}, "next_atom_beyond_those_A": 3.18, "Voronoi_volume_A3": 11.9}, "top_over_its_two_ends_eV": {"r²SCAN": [1.38, 1.36]}, "top_over_the_lowest_form_eV": {"r²SCAN": 1.99}}], "lowest_route_along_[1-10]": {"hops_in_a_repeat": 16, "repeat_A": {"[1-10]": 1.83, "normal to [1-10]": 6.23}, "highest_hop": 4, "migration_barrier_eV": {"r²SCAN": 1.99, "PBEsol": 2.39, "RPBE": 1.88}}, "lowest_route_along_the_normal_to_[1-10]": {"hops_in_a_repeat": 16, "repeat_A": {"[1-10]": 1.83, "normal to [1-10]": 6.23}, "highest_hop": 4, "migration_barrier_eV": {"r²SCAN": 1.99, "PBEsol": 2.39, "RPBE": 1.88}}}], "result": {"in the perfect crystal": {"migration_barrier_eV": {"r²SCAN": 1.48, "PBEsol": 1.58, "RPBE": 1.38}}, "along [1-10]": {"migration_barrier_eV": {"r²SCAN": 1.99, "PBEsol": 2.39, "RPBE": 1.88}}, "along the normal to [1-10]": {"migration_barrier_eV": {"r²SCAN": 1.99, "PBEsol": 2.39, "RPBE": 1.88}}, "segregation_energy_eV_negative_if_bound": {"r²SCAN": -0.42, "PBEsol": -0.77, "RPBE": -0.43}, "easiest_top_over_the_lowest_state_in_the_perfect_crystal_eV": {"r²SCAN": 1.56, "PBEsol": 1.62, "RPBE": 1.45}, "easiest_direction_less_the_perfect_crystal_eV": {"r²SCAN": 0.51, "PBEsol": 0.81, "RPBE": 0.5}, "agreement": "The methods agree on the sign. In r²SCAN, PBEsol and RPBE the migration barrier is higher along the boundary. They span 0.31 eV, or 38% of the largest.", "with_the_segregation_energy_counted": {"about": "That difference plus the segregation energy is the change in the activation energy of the flux that this defect carries, while it's dilute and in equilibrium with the perfect crystal. A strongly bound one soon fills its sites, and then gains less. Another defect may carry more.", "easiest_direction_less_the_perfect_crystal_eV": {"r²SCAN": 0.08, "PBEsol": 0.05, "RPBE": 0.07}, "agreement": "In r²SCAN and RPBE that flux has a higher activation energy along the boundary. In PBEsol the difference is within 0.05 eV of zero. They span 0.03 eV, or 38% of the largest."}, "log10_rates": {"about": "The common logarithm of (kT/h) exp(−E/kT), per second, with that migration barrier as E. The prefactor is assumed, and entropies and correlation are left out, so it may be off by a few powers of ten. It's for a defect that is already there.", "at_100_C": {"easiest direction": {"r²SCAN": -14.0, "PBEsol": -19.4, "RPBE": -12.5, "spread": 6.9}, "perfect crystal": {"r²SCAN": -7.1, "PBEsol": -8.4, "RPBE": -5.7, "spread": 2.7}}, "at_400_C": {"easiest direction": {"r²SCAN": -1.8, "PBEsol": -4.7, "RPBE": -0.9, "spread": 3.8}, "perfect crystal": {"r²SCAN": 2.1, "PBEsol": 1.3, "RPBE": 2.8, "spread": 1.5}}}}, "structures": {"of": "P in place of Si, with one Si vacancy, at the boundary, relaxed in r²SCAN", "cell_A": [[10.3848, 6.2326, 0.0], [-7.9396, 6.2326, 0.0], [0.0, 0.0, 25.4229]], "boundary_at_z_A": 12.71, "symbols": "Ni Ni Ni Ni Ni Ni Ni Ni Ni Ni Ni Ni Ni Ni Ni Ni Ni Ni Si Si Si Si Si Si Si Si Si Si Si Si Si Si Si Si Si Si Si Si Si Si Si Si Ni Ni Ni Ni Ni Ni Ni Ni Ni Ni Ni Ni Ni Ni Ni Ni Ni Ni Ni Ni Ni Ni Ni Ni Ni Ni Ni Ni Ni Ni Ni Ni Ni Ni Ni Ni Ni Ni Ni Ni Ni Ni Ni Ni Ni Ni Ni Ni Ni Ni Ni Ni Ni Ni Ni Ni Ni Ni Ni Ni Ni Ni Ni Ni Ni Ni Ni Ni Ni Ni Ni Ni Ni Ni Ni Ni Ni Ni Ni Ni Ni Ni Ni Ni Ni Ni Ni Ni Ni Ni Ni Ni Ni Ni Ni Ni Ni Ni Ni Ni Ni Ni Si Si Si Si Si Si Si Si Si Si Si Si Si Si Si Si Si Si Si Si Si Si Si Si Si Si Si Si Si Si Si Si Si Si Si Si Si Si Si Si Si Si Si Si Si Si Si Si Si Si Si Si Si Si Si Si Si Si Si Si Si Si Si Si Si Si Si Si Si Si Si Si Si Si Si Si Si Si Si Si Si Si Si Si Si Si Si Si Si Si Si Si Si Si P", "lowest_form_A": [[-0.79, 5.01, 0.0], [0.1, 1.31, 0.0], [2.18, 2.55, 1.3], [1.4, 5.04, 1.55], [1.4, 5.04, 23.87], [2.18, 2.55, 24.12], [-2.62, 11.25, 0.0], [-1.73, 7.55, 0.0], [0.35, 8.78, 1.3], [-0.43, 11.27, 1.55], [-0.43, 11.27, 23.87], [0.35, 8.78, 24.12], [3.48, 11.25, 0.0], [4.38, 7.55, 0.0], [6.46, 8.78, 1.3], [5.68, 11.27, 1.55], [5.68, 11.27, 23.87], [6.46, 8.78, 24.12], [3.91, 1.01, 1.13], [-0.04, 3.24, 1.3], [3.63, 4.26, 1.33], [1.5, 0.35, 1.65], [1.5, 0.35, 23.77], [3.63, 4.26, 24.09], [-0.04, 3.24, 24.12], [3.91, 1.01, 24.29], [2.08, 7.24, 1.13], [-1.87, 9.48, 1.3], [1.79, 10.5, 1.33], [-0.33, 6.58, 1.65], [-0.33, 6.58, 23.77], [1.79, 10.5, 24.09], [-1.87, 9.48, 24.12], [2.08, 7.24, 24.29], [8.19, 7.24, 1.13], [4.24, 9.48, 1.3], [7.9, 10.5, 1.33], [5.78, 6.58, 1.65], [5.78, 6.58, 23.77], [7.9, 10.5, 24.09], [4.24, 9.48, 24.12], [8.19, 7.24, 24.29], [5.38, 0.01, 2.5], [4.41, 2.53, 2.76], [0.42, 3.7, 3.69], [1.41, 0.01, 4.01], [3.54, 1.25, 5.0], [2.55, 3.74, 5.26], [-1.42, 4.96, 6.2], [5.66, 1.28, 6.56], [1.7, 2.49, 7.48], [0.7, 4.99, 7.75], [2.83, 6.21, 8.74], [3.84, 2.53, 9.05], [-0.16, 3.74, 10.03], [-1.11, 6.24, 10.28], [2.85, 1.23, 11.18], [2.03, 3.71, 11.46], [5.05, 1.24, 12.7], [4.2, 4.94, 12.71], [2.09, 3.68, 14.01], [2.86, 1.21, 14.24], [-1.12, 6.24, 15.15], [-0.15, 3.71, 15.43], [3.83, 2.54, 16.35], [2.84, 6.22, 16.7], [0.7, 4.99, 17.68], [1.69, 2.49, 17.94], [5.66, 1.28, 18.86], [-1.41, 4.96, 19.22], [2.56, 3.74, 20.16], [3.54, 1.25, 20.42], [1.41, 0.01, 21.41], [0.42, 3.7, 21.74], [4.41, 2.53, 22.66], [5.38, 0.01, 22.92], [3.55, 6.25, 2.5], [2.58, 8.76, 2.76], [-1.41, 9.93, 3.69], [-0.42, 6.25, 4.01], [1.71, 7.48, 5.0], [0.72, 9.98, 5.26], [-3.25, 11.21, 6.22], [3.84, 7.49, 6.58], [-0.14, 8.74, 7.5], [-1.12, 11.23, 7.78], [1.03, 12.46, 8.72], [2.01, 8.76, 9.06], [-1.96, 9.95, 9.99], [-2.9, 12.41, 10.4], [1.03, 7.39, 11.18], [0.22, 9.99, 11.5], [3.2, 7.47, 12.71], [2.31, 11.16, 12.71], [0.2, 9.99, 13.92], [1.03, 7.43, 14.25], [-2.9, 12.42, 15.0], [-1.95, 9.94, 15.43], [2.02, 8.76, 16.38], [1.03, 12.45, 16.7], [-1.11, 11.23, 17.64], [-0.14, 8.74, 17.92], [3.84, 7.49, 18.85], [-3.24, 11.21, 19.2], [0.72, 9.98, 20.17], [1.71, 7.48, 20.42], [-0.42, 6.25, 21.41], [-1.41, 9.93, 21.74], [2.58, 8.76, 22.66], [3.55, 6.25, 22.92], [9.66, 6.25, 2.49], [8.68, 8.76, 2.76], [4.69, 9.93, 3.7], [5.69, 6.25, 4.02], [7.81, 7.48, 5.02], [6.83, 9.97, 5.27], [2.86, 11.2, 6.19], [9.94, 7.5, 6.55], [5.97, 8.7, 7.54], [4.98, 11.22, 7.74], [7.13, 12.46, 8.72], [8.1, 8.76, 9.1], [4.13, 9.93, 9.97], [3.14, 12.46, 10.24], [7.11, 7.38, 11.37], [6.34, 9.94, 11.43], [9.34, 7.44, 12.72], [8.42, 11.16, 12.71], [6.36, 9.93, 14.0], [7.12, 7.41, 14.07], [3.14, 12.45, 15.18], [4.13, 9.93, 15.46], [8.1, 8.76, 16.33], [7.13, 12.47, 16.7], [4.99, 11.22, 17.68], [5.97, 8.7, 17.89], [9.94, 7.5, 18.88], [2.86, 11.2, 19.24], [6.83, 9.98, 20.15], [7.81, 7.48, 20.4], [5.69, 6.25, 21.4], [4.69, 9.93, 21.73], [8.68, 8.76, 22.66], [9.66, 6.25, 22.93], [2.13, 2.18, 3.51], [1.81, 5.48, 3.82], [4.28, 4.5, 3.91], [-0.32, 1.54, 4.26], [0.29, 3.44, 5.97], [1.81, 0.5, 6.33], [2.43, 5.73, 6.42], [3.96, 2.81, 6.77], [4.58, 4.72, 8.54], [-0.03, 1.77, 8.84], [2.44, 0.76, 8.92], [2.13, 4.04, 9.22], [2.8, 5.88, 11.07], [0.63, 1.96, 11.39], [4.29, 3.04, 11.41], [0.38, 5.24, 13.81], [4.32, 3.02, 14.0], [0.64, 1.97, 14.04], [2.78, 5.87, 14.35], [2.12, 4.06, 16.21], [2.44, 0.76, 16.5], [-0.03, 1.74, 16.59], [4.59, 4.73, 16.88], [3.96, 2.81, 18.64], [2.43, 5.73, 19.01], [1.81, 0.5, 19.1], [0.29, 3.44, 19.45], [-0.32, 1.54, 21.17], [4.28, 4.5, 21.51], [1.81, 5.48, 21.6], [2.13, 2.18, 21.91], [0.3, 8.41, 3.51], [-0.02, 11.72, 3.82], [2.44, 10.73, 3.9], [-2.14, 7.78, 4.26], [-1.53, 9.69, 5.98], [-0.03, 6.74, 6.33], [0.6, 11.96, 6.42], [2.12, 9.02, 6.77], [2.73, 10.91, 8.48], [-1.85, 7.99, 8.86], [0.6, 7.0, 8.9], [0.28, 10.29, 9.29], [-1.2, 8.27, 11.4], [2.42, 9.23, 11.41], [0.87, 12.11, 11.06], [-1.37, 11.65, 12.77], [2.43, 9.24, 14.02], [-1.19, 8.25, 14.02], [0.87, 12.11, 14.37], [0.29, 10.28, 16.14], [0.61, 6.99, 16.5], [-1.86, 8.0, 16.56], [2.73, 10.91, 16.94], [2.13, 9.02, 18.66], [0.6, 11.96, 19.0], [-0.02, 6.74, 19.09], [-1.53, 9.68, 19.44], [-2.14, 7.77, 21.16], [2.44, 10.73, 21.52], [-0.02, 11.72, 21.6], [0.3, 8.41, 21.91], [6.41, 8.41, 3.52], [6.09, 11.71, 3.82], [8.55, 10.73, 3.91], [3.96, 7.77, 4.27], [4.58, 9.66, 6.0], [6.1, 6.73, 6.37], [6.71, 11.97, 6.41], [8.22, 9.02, 6.8], [8.85, 10.93, 8.49], [4.28, 7.9, 8.9], [6.74, 6.94, 9.06], [6.4, 10.3, 9.23], [7.02, 12.14, 11.06], [4.91, 8.21, 11.41], [8.54, 9.2, 11.44], [4.61, 11.47, 11.58], [4.62, 11.46, 13.84], [8.57, 9.22, 14.0], [4.91, 8.22, 14.01], [7.04, 12.14, 14.35], [6.4, 10.3, 16.2], [6.73, 6.93, 16.36], [4.29, 7.9, 16.52], [8.84, 10.94, 16.93], [8.22, 9.02, 18.63], [6.72, 11.97, 19.01], [6.1, 6.73, 19.06], [4.58, 9.66, 19.43], [3.96, 7.77, 21.15], [8.55, 10.73, 21.52], [6.09, 11.72, 21.6], [6.41, 8.41, 21.91], [0.35, 5.26, 11.61]], "top_of_the_easiest_route_A": [[-0.79, 5.01, 0.0], [0.1, 1.31, 0.0], [2.18, 2.55, 1.3], [1.4, 5.04, 1.55], [1.4, 5.04, 23.87], [2.18, 2.55, 24.12], [-2.62, 11.25, 0.0], [-1.73, 7.55, 0.0], [0.35, 8.78, 1.3], [-0.43, 11.27, 1.55], [-0.43, 11.27, 23.87], [0.35, 8.78, 24.12], [3.48, 11.25, 0.0], [4.38, 7.55, 0.0], [6.46, 8.78, 1.3], [5.68, 11.27, 1.55], [5.68, 11.27, 23.87], [6.46, 8.78, 24.12], [3.91, 1.01, 1.13], [-0.04, 3.24, 1.3], [3.63, 4.26, 1.33], [1.5, 0.35, 1.65], [1.5, 0.35, 23.77], [3.63, 4.26, 24.09], [-0.04, 3.24, 24.12], [3.91, 1.01, 24.29], [2.08, 7.24, 1.13], [-1.87, 9.48, 1.3], [1.79, 10.5, 1.33], [-0.33, 6.58, 1.65], [-0.33, 6.58, 23.77], [1.79, 10.5, 24.09], [-1.87, 9.48, 24.12], [2.08, 7.24, 24.29], [8.19, 7.24, 1.13], [4.24, 9.48, 1.3], [7.9, 10.5, 1.33], [5.78, 6.58, 1.65], [5.78, 6.58, 23.77], [7.9, 10.5, 24.09], [4.24, 9.48, 24.12], [8.19, 7.24, 24.29], [5.38, 0.02, 2.49], [4.42, 2.53, 2.75], [0.42, 3.7, 3.66], [1.42, 0.02, 4.01], [3.55, 1.25, 4.99], [2.58, 3.75, 5.23], [-1.43, 4.96, 6.2], [5.69, 1.26, 6.55], [1.75, 2.49, 7.34], [0.76, 4.99, 7.73], [2.92, 6.25, 8.71], [3.97, 2.5, 8.99], [-0.08, 3.64, 9.99], [-1.05, 6.2, 10.24], [2.9, 1.25, 11.1], [2.13, 3.65, 11.36], [5.08, 1.22, 12.69], [4.17, 4.91, 12.69], [2.08, 3.67, 13.97], [2.86, 1.18, 14.24], [-1.12, 6.2, 15.19], [-0.15, 3.7, 15.47], [3.85, 2.52, 16.37], [2.85, 6.21, 16.7], [0.73, 4.97, 17.69], [1.71, 2.48, 17.94], [5.67, 1.26, 18.88], [-1.4, 4.96, 19.25], [2.56, 3.74, 20.17], [3.54, 1.24, 20.43], [1.42, 0.01, 21.42], [0.42, 3.69, 21.75], [4.41, 2.52, 22.66], [5.38, 0.01, 22.93], [3.56, 6.25, 2.48], [2.58, 8.76, 2.76], [-1.4, 9.92, 3.68], [-0.41, 6.24, 4.01], [1.72, 7.46, 5.01], [0.76, 9.96, 5.24], [-3.2, 11.19, 6.16], [3.87, 7.49, 6.51], [-0.08, 8.7, 7.47], [-1.1, 11.2, 7.73], [1.03, 12.44, 8.7], [2.04, 8.79, 9.06], [-1.91, 9.93, 9.94], [-2.93, 12.44, 10.22], [1.07, 7.44, 11.2], [0.3, 9.93, 11.41], [3.25, 7.44, 12.68], [2.33, 11.14, 12.76], [0.25, 9.89, 14.02], [1.03, 7.41, 14.26], [-2.95, 12.44, 15.19], [-1.97, 9.93, 15.46], [2.01, 8.76, 16.38], [1.02, 12.44, 16.72], [-1.11, 11.21, 17.7], [-0.13, 8.71, 17.95], [3.84, 7.49, 18.88], [-3.24, 11.19, 19.24], [0.73, 9.97, 20.18], [1.71, 7.47, 20.43], [-0.42, 6.24, 21.42], [-1.41, 9.92, 21.75], [2.58, 8.76, 22.66], [3.55, 6.24, 22.93], [9.66, 6.25, 2.48], [8.68, 8.76, 2.75], [4.71, 9.93, 3.66], [5.7, 6.24, 3.99], [7.83, 7.47, 4.99], [6.84, 9.98, 5.25], [2.88, 11.18, 6.16], [9.97, 7.48, 6.48], [6.01, 8.69, 7.47], [4.98, 11.15, 7.67], [7.25, 12.4, 8.65], [8.12, 8.77, 9.06], [4.18, 9.96, 9.93], [3.18, 12.56, 10.18], [7.16, 7.42, 11.16], [6.39, 9.93, 11.39], [9.3, 7.43, 12.76], [8.43, 11.16, 12.68], [6.35, 9.91, 14.0], [7.13, 7.42, 14.26], [3.16, 12.43, 15.19], [4.13, 9.93, 15.45], [8.12, 8.76, 16.38], [7.13, 12.44, 16.7], [5.0, 11.21, 17.69], [5.98, 8.72, 17.95], [9.95, 7.49, 18.89], [2.87, 11.19, 19.24], [6.84, 9.97, 20.18], [7.82, 7.48, 20.43], [5.69, 6.24, 21.42], [4.7, 9.93, 21.75], [8.69, 8.76, 22.67], [9.66, 6.24, 22.93], [2.14, 2.18, 3.5], [1.83, 5.48, 3.82], [4.29, 4.5, 3.88], [-0.3, 1.55, 4.23], [0.31, 3.47, 5.95], [1.86, 0.46, 6.36], [2.49, 5.7, 6.46], [3.99, 2.8, 6.75], [4.54, 4.66, 8.47], [-0.12, 1.76, 8.67], [2.78, 5.86, 10.99], [0.65, 1.93, 11.58], [4.39, 3.0, 11.4], [0.44, 5.21, 11.56], [0.34, 5.22, 13.83], [4.3, 2.98, 14.0], [0.63, 1.96, 14.11], [2.77, 5.87, 14.34], [2.13, 4.04, 16.19], [2.45, 0.74, 16.5], [-0.02, 1.72, 16.61], [4.57, 4.68, 16.95], [3.96, 2.79, 18.66], [2.45, 5.73, 19.02], [1.82, 0.49, 19.1], [0.3, 3.43, 19.46], [-0.31, 1.53, 21.17], [4.28, 4.5, 21.53], [1.82, 5.48, 21.61], [2.14, 2.17, 21.92], [0.31, 8.4, 3.51], [-0.01, 11.7, 3.81], [2.46, 10.73, 3.88], [-2.14, 7.76, 4.26], [-1.5, 9.65, 5.97], [0.01, 6.69, 6.35], [0.63, 11.94, 6.39], [2.16, 9.01, 6.77], [2.78, 10.96, 8.47], [-1.77, 7.93, 8.83], [0.71, 6.94, 8.93], [0.33, 10.28, 9.2], [1.0, 12.13, 11.05], [-1.14, 8.2, 11.38], [2.52, 9.24, 11.4], [-1.44, 11.46, 11.56], [-1.48, 11.44, 13.83], [2.47, 9.19, 14.0], [-1.19, 8.18, 14.04], [0.92, 12.09, 14.39], [0.3, 10.27, 16.22], [0.62, 6.97, 16.51], [-1.85, 7.96, 16.6], [2.75, 10.91, 16.95], [2.13, 9.02, 18.66], [0.61, 11.96, 19.03], [-0.01, 6.72, 19.1], [-1.53, 9.66, 19.46], [-2.14, 7.76, 21.17], [2.45, 10.73, 21.53], [-0.02, 11.71, 21.61], [0.3, 8.4, 21.92], [6.42, 8.41, 3.51], [6.1, 11.72, 3.82], [8.56, 10.73, 3.9], [3.98, 7.76, 4.24], [4.6, 9.65, 5.95], [6.12, 6.71, 6.32], [6.69, 11.98, 6.43], [8.25, 9.02, 6.75], [8.94, 10.89, 8.49], [4.28, 7.97, 8.8], [6.74, 6.97, 8.9], [6.42, 10.33, 9.18], [7.06, 12.16, 10.97], [4.94, 8.22, 11.36], [8.6, 9.21, 11.42], [4.65, 11.51, 11.5], [4.62, 11.44, 13.79], [8.56, 9.24, 14.01], [4.92, 8.19, 14.03], [7.04, 12.11, 14.34], [6.41, 10.28, 16.2], [6.73, 6.97, 16.52], [4.26, 7.96, 16.59], [8.85, 10.92, 16.96], [8.24, 9.02, 18.67], [6.72, 11.96, 19.02], [6.09, 6.73, 19.1], [4.58, 9.66, 19.46], [3.97, 7.76, 21.17], [8.56, 10.73, 21.53], [6.09, 11.71, 21.61], [6.41, 8.41, 21.92], [1.9, 2.4, 9.51]]}, "run_times": ["search for forms and paths on the learned potential PET-MAD, 2 runs (239 atoms): 25 to 9,353 s each on 16 vCPUs (AMD EPYC 9755, Intel Xeon Platinum 8488C).", "r²SCAN relaxations of forms, paths and saddles in the DFT code, 16 runs (239 atoms): 10 to 102 s each on one H100.", "force constants on the learned potential PET-MAD, from which DFT's optimiser starts, 13 runs (239 atoms): 104 to 833 s each on 8 vCPUs (AMD EPYC 9755).", "search for forms and paths on the learned potential PET-MAD, 15 runs (95 to 239 atoms): 4 to 979 s each on 8 vCPUs (AMD EPYC, AMD EPYC 9755, Intel Xeon).", "r²SCAN single point, with a search for lower electronic states, in the DFT code, 9 runs (239 atoms): 58 to 72 s each on one H100.", "PBEsol stresses of the perfect crystal, for its lattice, in the DFT code (8 atoms): 54 s on 16 vCPUs (AMD EPYC).", "PBEsol single point, with a search for lower electronic states, in the DFT code, 3 runs (239 atoms): 30 to 37 s each on one H100.", "RPBE stresses of the perfect crystal, for its lattice, in the DFT code (8 atoms): 49 s on 16 vCPUs (AMD EPYC).", "RPBE single point, with a search for lower electronic states, in the DFT code, 3 runs (239 atoms): 31 to 40 s each on one H100.", "r²SCAN single point, with a search for lower electronic states, in the DFT code (240 atoms): 58 s on one H200.", "PBEsol single point, with a search for lower electronic states, in the DFT code (240 atoms): 27 s on one H200.", "RPBE single point, with a search for lower electronic states, in the DFT code (240 atoms): 39 s on one H200.", "r²SCAN relaxations of forms, paths and saddles in the DFT code, 13 runs (95 atoms): 143 to 627 s each on 8 vCPUs (AMD EPYC 9755, Intel Xeon, Intel Xeon 6975P-C).", "r²SCAN single point, with a search for lower electronic states, in the DFT code, 7 runs (95 to 96 atoms): 413 to 632 s each on 8 vCPUs (AMD EPYC, AMD EPYC 9755, Intel Xeon 6975P-C).", "PBEsol single point, with a search for lower electronic states, in the DFT code, 3 runs (95 to 96 atoms): 130 to 172 s each on 8 vCPUs (AMD EPYC).", "RPBE single point, with a search for lower electronic states, in the DFT code, 3 runs (95 to 96 atoms): 156 to 249 s each on 8 vCPUs (AMD EPYC, AMD EPYC 9755, Intel Xeon)."]}